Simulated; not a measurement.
{"material": "amorphous SiO₂/largely crystalline HfO₂ with an oxide layer of Bi, at 10.9×10¹⁴ cations/cm²", "family": "thinner and thicker dipole layers between amorphous silica and largely crystalline hafnia", "design": {"dopant": "Bi", "codopant": null, "share": 50, "cations": 12}, "added_cations_1e14_per_cm2": {"Bi": 10.88}, "method": "Learned potentials made this structure. NEP89 quenched the two films, and PET-MAD relaxed them, and then, with every mass set to 25 u, melted the middle of the stack at 5000 K, held it at 3200 K for 4.5 ps, cooled it to 1400 K in 9 ps and then to 100 K, and relaxed it. r²SCAN at 500 eV (PAW, Γ point, dipole correction) then relaxed it for up to 12 steps, towards 0.12 eV/Å. Atoms tagged 0 stayed where the potentials put them, and those tagged 2 moved as one body. The undoped stacks' and crystalline oxides' values were calculated beforehand in the DFT code, with the same PAW files. A threshold shift is the vacuum step of a blank, which is the same stack with a layer of HfO₂, less this stack's. The blank's layer has as many cations as this one. What HSE06 adds to the blank is taken from a blank with eight. No cell was tested for whether bonds still join the silica to the hafnia.", "check_against_measurements": "At this dose the method failed its check. With La, Al and Y, mean shifts from the blank were 0.37 V off, where predicting no shift gives 0.29, though the three came out in the measured order. From the stack with no layer, which wasn't the check's zero, they were 0.20 V off. The measured values were interpolated or scaled from other doses, and the other elements and quantities are unchecked at this one. No measured shift was compared for Bi.", "limits": "There is no silicon channel, gate metal or fixed charge, and the layer was put at the interface by hand. The potentials have no explicit long-range electrostatics. PET-MAD's energies favour large dipoles more than r²SCAN's do, so it probably exaggerates differences between layers. The slab's free faces can set its gap. The melt's height is fixed by an assumed volume for each oxide, which the added thickness mostly repeats.", "note": "This is one small glass. Its step scatters from glass to glass by 0.6 to 1.2 V, depending on the layer, so only the mean of many is a prediction. A state's shares are as the DFT code divides it among the atoms, and another division would give other shares.", "zero_of_the_shifts": "The blank only adds HfO₂ to HfO₂, which should shift nothing, yet its vacuum step lies 0.41 ± 0.05 V from that of the stack with no layer, for an unknown cause. So the zero of these shifts is unsure by about that much, and those from the blank were mostly more negative than the measured ones.", "threshold_shift_of_all_cells_V": {"mean": -0.987, "standard_error": 0.062, "cells": 127, "mean_from_the_stack_with_no_layer": -0.577}, "r2SCAN": {"vacuum_step_hafnia_less_silica_eV": -1.105, "slab_gap_eV": 3.352, "highest_filled_state_shares": {"O": 0.78, "Si": 0.0, "Hf": 0.02, "Bi": 0.2}, "lowest_empty_state_shares": {"O": 0.43, "Si": 0.01, "Hf": 0.05, "Bi": 0.51}, "threshold_shift_V": -0.041, "largest_force_left_eV_per_angstrom": 0.101, "dopants": {"Bi": {"effective_coordination_number": 3.7, "oxygen_bond_angstrom": 2.189, "share_of_its_oxygens_on_Si": 0.24, "share_of_its_oxygens_on_Hf": 0.61}}, "Si_O_Si_bridges": 43, "oxygens_on_one_Si": 10, "O_O_bonds": 0}, "structure_from_the_learned_potentials": {"cell_angstrom": [10.5, 10.5, 31.0], "elements": "O Si Si O O Si Si O O Si O O Si O O O O O Si O O O O O O O O O Si O O Si O O O Si Si O O O Si O O O Si O O Si O O Si Si Si O Si O O O O Si O O Si Si Si O Si Si O O O O O O Hf O Hf Hf O O O O Hf Hf O Hf O O O O O O Hf Hf O O Hf Hf O O Hf O O Hf Hf O O O O Hf Hf O O Hf O O Hf O O O O O Hf O O Hf O Hf O Hf O O O O Hf O O O Hf O O O O Hf Bi Bi O O O O O O Bi Bi O O O Bi Bi Bi O O Bi O Bi O O O Bi O O Bi Bi O", "tags": "011101000001011010001111010101010000000011110111101000111001010111011001112211222121221112221211221122122221111211211122121212111222221211221121111111111111111111111111111111", "positions_angstrom": [[0.079, 10.281, 7.564], [6.933, 2.188, 13.084], [7.152, 5.757, 10.623], [1.134, 3.581, 9.681], [1.404, 2.57, 7.361], [6.809, 3.258, 9.039], [5.028, 10.358, 6.929], [2.867, 2.865, 5.25], [10.083, 4.404, 7.584], [9.795, 4.608, 5.973], [2.537, 8.238, 8.333], [8.239, 2.831, 9.741], [1.362, 2.436, 5.739], [8.796, 8.741, 11.752], [4.272, 0.336, 10.768], [9.0, 10.304, 5.405], [7.482, 7.201, 9.986], [5.268, 10.115, 8.508], [1.043, 3.939, 8.16], [8.203, 4.44, 5.622], [8.646, 9.19, 9.07], [5.725, 6.062, 11.439], [3.02, 6.314, 17.399], [0.717, 8.991, 9.993], [4.459, 1.349, 6.625], [5.18, 10.407, 17.94], [0.972, 0.906, 5.349], [4.545, 8.167, 10.207], [0.024, 10.211, 5.927], [0.083, 2.538, 11.64], [4.045, 9.175, 6.396], [4.556, 1.926, 11.022], [6.815, 3.069, 7.405], [0.403, 8.743, 5.406], [2.076, 5.134, 7.766], [9.358, 0.05, 8.617], [3.682, 5.298, 7.988], [0.218, 3.483, 5.212], [10.279, 6.094, 5.523], [7.656, 1.917, 5.286], [4.393, 6.634, 10.704], [0.746, 7.198, 12.519], [4.673, 7.228, 14.652], [3.015, 2.575, 11.251], [0.621, 7.326, 6.146], [3.977, 5.554, 9.562], [5.449, 2.05, 12.384], [5.142, 9.666, 10.042], [6.613, 9.625, 10.718], [2.228, 7.192, 5.935], [4.109, 1.122, 18.104], [4.264, 2.882, 6.096], [7.805, 0.562, 6.15], [8.265, 0.832, 7.696], [9.167, 2.086, 10.848], [5.509, 2.528, 9.806], [6.721, 4.837, 9.352], [6.435, 10.212, 6.146], [4.238, 3.925, 7.354], [1.639, 6.241, 11.571], [4.31, 6.599, 7.234], [1.25, 6.483, 10.011], [3.308, 7.849, 6.944], [1.509, 3.272, 11.193], [1.134, 7.779, 9.01], [9.749, 0.823, 9.993], [7.058, 3.302, 5.834], [7.905, 8.683, 10.403], [3.207, 6.63, 11.809], [5.545, 3.432, 5.217], [0.199, 7.421, 7.73], [8.172, 1.72, 12.074], [7.753, 9.654, 18.859], [1.071, 8.171, 17.157], [4.252, 3.743, 24.262], [0.37, 3.746, 25.736], [6.875, 8.903, 21.992], [3.697, 4.271, 17.105], [5.668, 5.498, 23.779], [3.138, 5.493, 23.974], [2.812, 0.242, 25.785], [2.676, 0.382, 18.117], [6.916, 1.992, 25.362], [3.086, 3.659, 20.1], [8.39, 5.493, 23.974], [6.917, 8.991, 25.363], [0.048, 6.073, 18.77], [4.47, 0.61, 22.164], [6.936, 6.926, 22.042], [8.062, 7.241, 25.786], [5.621, 3.746, 25.734], [5.665, 1.996, 23.777], [5.799, 2.028, 21.403], [1.667, 8.99, 25.364], [10.46, 10.303, 19.63], [1.803, 8.403, 20.256], [1.667, 5.492, 25.365], [4.254, 7.243, 24.264], [0.346, 7.129, 21.983], [4.436, 3.76, 21.818], [1.667, 1.992, 25.362], [0.371, 0.246, 25.736], [5.474, 8.968, 20.594], [9.504, 3.743, 24.262], [9.503, 7.244, 24.263], [0.37, 7.247, 25.738], [0.416, 1.997, 23.779], [3.101, 4.835, 15.227], [4.694, 4.493, 18.915], [6.081, 8.776, 18.701], [5.59, 5.717, 21.344], [3.139, 8.992, 23.974], [1.654, 0.092, 21.993], [6.64, 5.678, 17.723], [8.062, 0.242, 25.785], [9.245, 3.327, 15.212], [8.565, 0.43, 20.298], [0.371, 5.803, 15.583], [2.812, 7.24, 25.787], [3.138, 1.994, 23.973], [6.846, 3.985, 21.293], [8.389, 8.993, 23.974], [1.948, 5.921, 22.067], [2.813, 3.742, 25.788], [1.73, 3.917, 21.759], [9.502, 0.244, 24.261], [9.723, 0.48, 22.127], [0.566, 2.066, 21.733], [2.545, 5.681, 20.161], [4.252, 0.244, 24.262], [5.62, 0.247, 25.735], [0.418, 5.497, 23.78], [8.389, 1.994, 23.972], [5.62, 7.246, 25.738], [1.709, 7.044, 18.781], [0.417, 8.996, 23.778], [3.95, 6.794, 22.132], [8.495, 6.095, 16.953], [6.917, 5.492, 25.364], [5.667, 8.996, 23.78], [7.07, 1.734, 19.696], [9.639, 3.54, 22.239], [8.063, 3.742, 25.787], [0.292, 9.119, 21.482], [6.632, 8.282, 14.868], [9.381, 8.174, 17.297], [7.735, 4.047, 18.317], [1.514, 4.677, 12.005], [1.904, 1.911, 20.192], [7.116, 0.485, 21.82], [8.72, 8.918, 21.172], [7.187, 6.327, 14.263], [10.082, 4.615, 17.082], [0.274, 9.188, 11.988], [7.145, 1.236, 14.396], [6.208, 6.649, 19.447], [2.153, 3.61, 18.234], [9.182, 1.218, 15.069], [6.975, 2.178, 17.622], [8.792, 4.36, 20.515], [6.402, 7.684, 16.982], [5.604, 4.777, 16.282], [5.09, 5.256, 14.145], [7.103, 3.733, 13.477], [3.244, 10.241, 20.647], [8.842, 1.226, 17.136], [4.414, 1.82, 19.647], [8.775, 8.892, 15.438], [0.795, 1.416, 18.395], [9.715, 2.31, 20.046], [4.29, 2.27, 16.994], [2.203, 6.879, 15.458], [8.814, 5.051, 13.656], [8.326, 5.188, 11.513]]}, "structure_after_r2SCAN": {"cell_angstrom": [10.5, 10.5, 31.0], "elements": "O Si Si O O Si Si O O Si O O Si O O O O O Si O O O O O O O O O Si O O Si O O O Si Si O O O Si O O O Si O O Si O O Si Si Si O Si O O O O Si O O Si Si Si O Si Si O O O O O O Hf O Hf Hf O O O O Hf Hf O Hf O O O O O O Hf Hf O O Hf Hf O O Hf O O Hf Hf O O O O Hf Hf O O Hf O O Hf O O O O O Hf O O Hf O Hf O Hf O O O O Hf O O O Hf O O O O Hf Bi Bi O O O O O O Bi Bi O O O Bi Bi Bi O O Bi O Bi O O O Bi O O Bi Bi O", "tags": "011101000001011010001111010101010000000011110111101000111001010111011001112211222121221112221211221122122221111211211122121212111222221211221121111111111111111111111111111111", "positions_angstrom": [[0.079, 10.281, 7.564], [6.876, 2.223, 13.044], [7.123, 5.781, 10.571], [1.108, 3.585, 9.677], [1.404, 2.57, 7.361], [6.778, 3.25, 9.039], [5.028, 10.358, 6.929], [2.867, 2.865, 5.25], [10.083, 4.404, 7.584], [9.795, 4.608, 5.973], [2.537, 8.238, 8.333], [8.192, 2.813, 9.755], [1.362, 2.436, 5.739], [8.756, 8.627, 11.706], [4.236, 0.333, 10.748], [9.0, 10.304, 5.405], [7.39, 7.214, 9.878], [5.268, 10.115, 8.508], [1.043, 3.939, 8.16], [8.203, 4.44, 5.622], [8.646, 9.188, 9.055], [5.713, 6.078, 11.416], [2.885, 6.382, 17.317], [0.708, 8.99, 10.002], [4.459, 1.349, 6.625], [5.024, 10.48, 17.857], [0.972, 0.906, 5.349], [4.502, 8.18, 10.22], [0.024, 10.211, 5.927], [0.054, 2.53, 11.633], [4.045, 9.175, 6.396], [4.514, 1.924, 10.988], [6.815, 3.069, 7.405], [0.403, 8.743, 5.406], [2.076, 5.134, 7.766], [9.358, 0.05, 8.617], [3.682, 5.298, 7.988], [0.218, 3.483, 5.212], [10.279, 6.094, 5.523], [7.656, 1.917, 5.286], [4.371, 6.64, 10.701], [0.725, 7.177, 12.528], [4.542, 7.277, 14.585], [2.979, 2.569, 11.224], [0.621, 7.326, 6.146], [3.961, 5.558, 9.558], [5.403, 2.044, 12.342], [5.118, 9.668, 10.04], [6.598, 9.63, 10.697], [2.228, 7.192, 5.935], [3.937, 1.183, 18.009], [4.264, 2.882, 6.096], [7.805, 0.562, 6.15], [8.265, 0.832, 7.696], [9.135, 2.078, 10.857], [5.461, 2.518, 9.763], [6.681, 4.826, 9.332], [6.435, 10.212, 6.146], [4.238, 3.925, 7.354], [1.617, 6.228, 11.572], [4.31, 6.599, 7.234], [1.242, 6.485, 10.012], [3.308, 7.849, 6.944], [1.474, 3.264, 11.189], [1.131, 7.785, 9.015], [9.726, 0.823, 9.994], [7.058, 3.302, 5.834], [7.865, 8.662, 10.357], [3.188, 6.601, 11.81], [5.545, 3.432, 5.217], [0.199, 7.421, 7.73], [8.145, 1.71, 12.085], [7.586, 9.711, 18.786], [0.924, 8.219, 17.08], [4.113, 3.813, 24.183], [0.231, 3.815, 25.657], [6.751, 8.973, 21.933], [3.516, 4.321, 17.004], [5.528, 5.568, 23.7], [2.999, 5.562, 23.895], [2.673, 0.311, 25.706], [2.501, 0.45, 18.018], [6.777, 2.062, 25.283], [2.936, 3.726, 20.016], [8.25, 5.563, 23.895], [6.778, 9.061, 25.284], [-0.101, 6.134, 18.696], [4.31, 0.689, 22.064], [6.813, 7.002, 21.999], [7.922, 7.311, 25.707], [5.482, 3.816, 25.655], [5.526, 2.065, 23.698], [5.654, 2.091, 21.327], [1.528, 9.06, 25.285], [10.295, 10.381, 19.532], [1.643, 8.463, 20.155], [1.528, 5.561, 25.286], [4.114, 7.313, 24.184], [0.21, 7.2, 21.928], [4.291, 3.824, 21.737], [1.527, 2.062, 25.283], [0.232, 0.315, 25.657], [5.354, 9.044, 20.538], [9.365, 3.812, 24.183], [9.364, 7.314, 24.184], [0.231, 7.317, 25.659], [0.277, 2.066, 23.7], [2.94, 4.908, 15.129], [4.516, 4.553, 18.799], [5.917, 8.849, 18.644], [5.464, 5.79, 21.309], [3.0, 9.062, 23.895], [1.506, 0.158, 21.898], [6.445, 5.746, 17.673], [7.923, 0.311, 25.706], [9.123, 3.38, 15.158], [8.406, 0.5, 20.207], [0.208, 5.883, 15.533], [2.672, 7.309, 25.708], [2.999, 2.064, 23.894], [6.705, 4.051, 21.218], [8.249, 9.063, 23.895], [1.802, 5.972, 22.0], [2.674, 3.812, 25.709], [1.596, 3.975, 21.694], [9.363, 0.313, 24.182], [9.574, 0.548, 22.04], [0.408, 2.138, 21.658], [2.39, 5.741, 20.091], [4.113, 0.313, 24.182], [5.481, 0.317, 25.656], [0.279, 5.567, 23.701], [8.25, 2.064, 23.893], [5.481, 7.316, 25.659], [1.565, 7.085, 18.704], [0.278, 9.066, 23.699], [3.811, 6.854, 22.05], [8.314, 6.169, 16.901], [6.778, 5.561, 25.285], [5.528, 9.066, 23.7], [6.881, 1.78, 19.605], [9.5, 3.616, 22.159], [7.924, 3.811, 25.708], [0.142, 9.181, 21.4], [6.49, 8.333, 14.829], [9.246, 8.239, 17.252], [7.557, 4.126, 18.276], [1.477, 4.667, 11.996], [1.733, 1.982, 20.107], [6.978, 0.562, 21.756], [8.583, 8.989, 21.085], [7.07, 6.39, 14.221], [9.898, 4.693, 17.022], [0.207, 9.153, 11.998], [7.039, 1.296, 14.372], [6.04, 6.707, 19.41], [1.977, 3.683, 18.147], [9.062, 1.272, 15.059], [6.786, 2.273, 17.548], [8.644, 4.431, 20.427], [6.207, 7.739, 16.931], [5.456, 4.812, 16.211], [4.965, 5.31, 14.094], [7.028, 3.788, 13.359], [3.085, 10.312, 20.554], [8.647, 1.303, 17.102], [4.236, 1.895, 19.538], [8.64, 8.983, 15.398], [0.635, 1.49, 18.309], [9.537, 2.389, 19.966], [4.089, 2.32, 16.882], [2.046, 6.946, 15.386], [8.712, 5.125, 13.621], [8.331, 5.263, 11.443]]}, "run_times": ["melt and quench of 2 cells with the learned potential PET-MAD, 64 runs (174 atoms): 2,103 to 5,799 s each on 4 vCPUs (AMD EPYC, Intel Xeon).", "r²SCAN relaxation, 127 runs (174 atoms): 125 to 728 s each on 16 vCPUs (AMD EPYC, Intel Xeon).", "HSE06 single point, 4 runs (174 atoms): 515 to 901 s each on 16 vCPUs (AMD EPYC)."]}